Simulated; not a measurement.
{"formula": "Na2TlScI6", "space_group": "R3", "property": "orbital make-up of the electronic states", "method": {"name": "r²SCAN+rVV10, with Löwdin's projections of the states", "program": "our DFT code", "known_error": "In our tests on 61 crystals, our DFT code and VASP agreed within 0.05 eV on a centre and 1 point on a share nine times in ten, but another choice of orbitals often changes a share by 10 to 60% of itself, and typically moves a centre by 0.1 eV, or by 0.3 for an early metal's d and 0.7 for a metal's p."}, "notes": ["Our DFT code projects the states on free atoms' orbitals, made orthogonal by Löwdin's method, and our own script averages over energy, so counts and shares are approximate.", "A shell's centre is the mean energy of the middle 80% of its filled states, over all its element's atoms, and its marks are the means around their 10% and 90% points. Its count includes its share of the bonds, so a formally empty shell has one too.", "Energies are from the valence-band top, and states are counted down to −17 eV. A shell may have gaps between its marks, so its centre is a mean and needn't be a level. Weight in a distant band can pull a mark far out, and the centre too.", "The shares of the highest filled and the lowest empty state are means over any states that are degenerate with them. Those within 0.3 eV can differ, since a flatter band nearby can outweigh that state.", "The rest of the states lies in shells that aren't named, such as most elements' outer s, or in no orbital, as between the atoms. Most metals' empty p shells aren't projected on, so their neighbours' counts and shares take in part of that weight.", "The d shell of Sc is wide enough to take in part of the neighbours' states, so its weight in the filled states can be too high.", "These states are calculated without spin–orbit coupling, which would split I 5p and Tl 6p.", "The remaining notes are on the crystal's structure and ground state.", "The gap of a halide in r²SCAN+rVV10 is typically 25 to 35% too narrow, by our tests.", "With spin–orbit coupling a gap in r²SCAN+rVV10 is usually too narrow, so it needn't be nearer the real one than the gap without."], "values": {"filled_shells": {"Tl 6s": {"electrons_per_atom": 2.0, "centre_eV": -3.91, "lower_mark_eV": -4.8, "upper_mark_eV": -0.2}, "Tl 6p": {"electrons_per_atom": 1.0, "centre_eV": null, "lower_mark_eV": null, "upper_mark_eV": -0.9}, "Sc 3d": {"electrons_per_atom": 1.6, "centre_eV": null, "lower_mark_eV": null, "upper_mark_eV": -1.1}, "I 5p": {"electrons_per_atom": 5.4, "centre_eV": -1.54, "lower_mark_eV": -2.8, "upper_mark_eV": -0.5}}, "shares_within_0.3_eV_of_the_valence_band_top_percent": {"I 5p": 81, "Tl 6s": 15, "Sc 3d": 2, "Tl 6p": 1, "the rest": 1}, "shares_within_0.3_eV_of_the_conduction_band_bottom_percent": {"Sc 3d": 86, "I 5p": 8, "Tl 6p": 3, "the rest": 3}, "shares_of_the_highest_filled_state_percent": {"I 5p": 82, "Tl 6s": 15, "Sc 3d": 1, "the rest": 2}, "shares_of_the_lowest_empty_state_percent": {"Sc 3d": 85, "Tl 6p": 7, "I 5p": 3, "the rest": 4}}, "structure": {"cell": {"a": 7.832, "c": 21.697}, "sites": [["Na", "3a", 0, 0, 0], ["Na", "3a", 0, 0, 0.4841], ["Tl", "3a", 0, 0, 0.1807], ["Sc", "3a", 0, 0, 0.6693], ["I", "9b", -0.0007, 0.3063, 0.7437], ["I", "9b", 0.0292, 0.7197, 0.5882]], "relaxed_in": "r²SCAN+rVV10", "starting_structure": "a calculated one from the Alexandria database"}, "ground_state": {"method": "r²SCAN+rVV10", "program": "our DFT code", "energy_above_hull_meV_per_atom": 45, "magnetic_order": "none"}, "notes_on_the_results": {"notes": ["Part of Tl 6p lies far down, among the s bands, which pull its lower mark down to −11.7 eV, and can pull its centre too, which comes out at −3.54 eV, so neither is given as a value.", "Part of Sc 3d lies far down, among the s bands, which pull its lower mark down to −6.6 eV, and can pull its centre too, which comes out at −1.98 eV, so neither is given as a value."]}, "run_times": {"this_property": ["Our DFT code, r²SCAN+rVV10 single point with density of states (10 atoms, 4×4×4 k-mesh, 9×9×9 k-mesh for the density of states): 27 s on 16 vCPUs (AMD EPYC)."]}}